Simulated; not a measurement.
{"formula": "Pd8In2As", "space_group": "Immm", "property": "optical response and colour of a metal", "method": {"name": "r²SCAN", "program": "dft", "known_error": "In our tests on 21 metals, its reflectance near 633 nm missed the measured one by 4 percentage points in the median, but by 19 to 28 in copper, TiN and AuAl₂, and in an earlier test by 38 in VN."}, "notes": ["The spectrum is that of independent particles, without local fields or spin–orbit coupling. The free electrons' damping isn't calculated, but taken as 0.1 eV. The transitions between bands are smeared by 0.1 eV, and their lifetimes, which would smooth peaks and dips, are left out.", "A reflectance is a flat surface's at normal incidence, and the colour is that of its mirror reflection in daylight. They and ε are means over polarisations. The film is free-standing and has that mean ε, and the sunlight is AM1.5G. The sphere is far smaller than the wavelength, and a value for a range is a mean over photon energy.", "The lowest plasmon is taken as the first energy at which ε₁ rises through zero with an ε₂ under 2, or under 5 if that zero is sharp."], "structure": {"cell": {"a": 4.551, "b": 5.748, "c": 13.666}, "sites": [["Pd", "4g", 0, 0.2478, 0], ["Pd", "4i", 0, 0, 0.1847], ["Pd", "8l", 0, 0.242, 0.3627], ["In", "4j", 0.5, 0, 0.3165], ["As", "2b", 0, 0.5, 0.5]], "relaxed_in": "r²SCAN", "starting_structure": "a calculated one from the Alexandria database"}, "values": {"unscreened_plasma_energy_of_free_electrons_eV": 4.55, "least_unscreened_plasma_energy_over_polarisations_eV": 3.79, "polarisation_of_plasmon_and_onset": "along a", "lowest_plasmon_eV": null, "interband_onset_eV": null, "reflectance_percent": {"450 nm": 52, "550 nm": 58, "633 nm": 62, "650 nm": 62}, "permittivity_at_633_nm": {"ε1": -8.1, "ε2": 17}, "interband_ε2": {"0.5 eV": 81, "0.75 eV": 46, "1 eV": 31, "1.25 eV": 26, "1.5 eV": 23, "2 eV": 16, "3 eV": 9.5, "5 eV": 5.5}, "plasmonic_quality_−ε1/ε2_at_633_nm": 0.48, "colour_CIELAB": {"L*": 81, "a*": 1, "b*": 5, "C*": 5}, "sunlight_absorbed_by_an_opaque_piece_percent": 36, "daylight_through_a_10_nm_film_percent": 29, "width_of_hyperbolic_range_eV": 0.0, "absorption_of_a_small_sphere_in_water_um2_per_um3": {"400 to 700 nm": 21, "700 to 1350 nm": 5.2}, "mean_interband_ε2_from_800_to_2500_nm": 37}, "ground_state": {"method": "r²SCAN", "program": "dft", "energy_above_hull_meV_per_atom": 70, "magnetic_order": "none"}, "notes_on_the_results": {"notes": ["The free electrons' plasma energy is 4.55 eV (5.2 along a, 3.8 along b and 4.6 along c). The plasmon is given for light polarised along a, where the crystal conducts best. That polarisation's ε₁ first rises through zero at 4.16 eV, but with an ε₂ of 6.8 that is too damped to count as a plasmon. That polarisation has no plasmon up to 24 eV.", "For light polarised along a, the ε₂ of the transitions between bands is already over 1 at 0.3 eV, the lowest energy that is looked at, so no onset is given.", "At 633 nm, by axis, ε is −7.6 + 14i along a, −13 + 21i along b and −3.5 + 17i along c. Depending on the polarisation, it reflects 61% along a, 69% along b and 55% along c, a contrast of 13 points by the unrounded values.", "The absorption of a small sphere of it in water has no strong, clear peak between 0.5 and 5 eV, but rises to 75 μm² per μm³ by 5 eV. The sphere's plasmon needs ε₁ near −3.5 and a small ε₂.", "From 5.40 eV to 6.19 eV, ε₁ is negative for one polarisation and positive for another, and that is the widest of several such stretches. But to count as hyperbolic it has to be larger in size than ε₂ in both, and no such range is 0.05 eV wide. Within that stretch it comes nearest at 6.08 eV, where ε is 0.20 + 4.3i along a, 0.86 + 4.3i along b and −0.26 + 4.3i along c.", "The remaining notes are on the crystal's structure and ground state.", "Another structure of this formula, one built by analogy with a form of Pt₈In₂As, in space group P4/mmm, lies 64 meV per atom below the crystal."]}, "run_times": {"this_property": ["r²SCAN single point with independent-particle optics (11 atoms, 320 k-points, 160-point k-mesh for the optics, 189 bands, k·p interpolation between the k-points): 7.5 min on 4 vCPUs (Intel Xeon)."]}}